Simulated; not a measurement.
{"formula": "C12H13Br2N3Pd", "space_group": "P-1", "property": "refractive index and optical absorption", "method": {"name": "r²SCAN+rVV10 by independent particles, moved to HSE06's gap, without excitons, local fields, phonons or spin–orbit coupling", "program": "dft", "known_error": "In our tests on three crystals of molecules or rare-gas atoms the refractive index was 6 to 9% too high, partly because their relaxed cells are denser than the measured ones."}, "notes": ["The onsets rest on HSE06's gap, which is too narrow in such crystals, and leave out excitons, which lower a real edge and so take back much of that error, or reverse it. In our two tests, that gap lay 0.3 and 0.4 eV above the measured edge of absorption.", "Coordinates of k are in the reciprocal axes of the conventional cell.", "The remaining notes are on the crystal's structure and ground state.", "In a crystal of molecules, the gap in r²SCAN+rVV10 was typically 35 to 45% narrower than by G₀W₀ in our tests."], "structure": {"cell": {"a": 7.676, "b": 9.176, "c": 9.872, "alpha": 81.61, "beta": 78.13, "gamma": 86.04}, "sites": [["N", "2i", 0.0815, 0.2932, 0.2052], ["N", "2i", 0.2551, 0.2517, 0.0141], ["N", "2i", 0.3842, 0.4316, 0.8471], ["H", "2i", 0.0128, 0.0685, 0.2835], ["H", "2i", 0.0543, 0.6406, 0.4558], ["H", "2i", 0.0392, 0.5223, 0.7116], ["H", "2i", 0.1631, 0.6832, 0.6665], ["H", "2i", 0.2353, 0.0135, 0.038], ["H", "2i", 0.2268, 0.2404, 0.573], ["H", "2i", 0.2191, 0.8876, 0.4222], ["H", "2i", 0.2887, 0.2232, 0.3836], ["H", "2i", 0.3548, 0.5781, 0.4676], ["H", "2i", 0.3798, 0.8499, 0.5284], ["H", "2i", 0.4238, 0.0652, 0.838], ["H", "2i", 0.4129, 0.9917, 0.383], ["H", "2i", 0.5001, 0.4062, 0.3042], ["Pd", "2i", 0.2515, 0.5608, 0.9925], ["C", "2i", 0.0295, 0.6414, 0.6796], ["C", "2i", 0.0372, 0.3251, 0.4538], ["C", "2i", 0.0893, 0.1421, 0.2014], ["C", "2i", 0.1824, 0.363, 0.0893], ["C", "2i", 0.1926, 0.2593, 0.4705], ["C", "2i", 0.1985, 0.1152, 0.0813], ["C", "2i", 0.3643, 0.2862, 0.8846], ["C", "2i", 0.3625, 0.8821, 0.4206], ["C", "2i", 0.4437, 0.1812, 0.8019], ["C", "2i", 0.434, 0.6216, 0.3678], ["C", "2i", 0.4526, 0.773, 0.3282], ["C", "2i", 0.4852, 0.4761, 0.7217], ["Br", "2i", 0.0881, 0.7112, 0.1651], ["Br", "2i", 0.3616, 0.7938, 0.8438]], "relaxed_in": "r²SCAN+rVV10", "starting_structure": "a measured one from the Crystallography Open Database"}, "values": {"refractive_index_at_long_wavelengths": 1.86, "electronic_permittivity": 3.46, "refractive_index_at_589_nm": 1.92, "refractive_index_at_589_nm_by_polarisation": {"at 27° from a": 1.66, "at 27° from b": 2.0, "at 43° from c": 2.06}, "birefringence_at_long_wavelengths": 0.35, "birefringence_at_589_nm": 0.397, "abbe_number": 20, "onset_of_direct_absorption_at_1_per_μm_eV": 3.91, "onset_above_band_gap_eV": 0.16, "onset_of_direct_absorption_at_10_per_μm_eV": 4.15, "direct_absorption_at_589_nm_per_μm": 0, "efficiency_of_an_ideal_solar_cell_0.5_μm_thick_by_direct_absorption_percent": 0.2}, "ground_state": {"method": "r²SCAN+rVV10", "program": "dft", "energy_above_hull_meV_per_atom": 235, "magnetic_order": "none"}, "notes_on_the_results": {"notes": ["Every transition is moved up by 1.09 eV, which makes the least direct gap 3.75 eV, as in HSE06. That is also its band gap.", "The transition across r²SCAN+rVV10's least direct gap, at a point near k = (0.38, 0.46, 0.29), is forbidden or nearly so: its Kane energy 2|p|²/m is under 0.01 eV. The first transition at that point whose mean Kane energy is 1 eV or more lies 1.26 eV higher.", "Some polarisation reaches 1 per μm at 3.86 eV, and at 4.02 eV all of them do, a spread of 0.16 eV. The first polarisation lies at 20° from b and the last at 17° from c, 80° apart.", "Up to 11 eV, the mean ε₂, smoothed by 0.1 eV, has peaks of 1.8 at 4.3 eV, 2.1 at 5.1 eV, 6.4 at 6.1 eV and 2.0 at 7.8 eV."]}, "run_times": {"this_property": ["HSE06 single point with band energies (62 atoms, 18 k-points, bands at 8 k-points): 34 s on 32 vCPUs (AMD EPYC).", "r²SCAN+rVV10 single point with independent-particle optics (62 atoms, 30 k-points, 275 bands, k·p interpolation between the k-points): 67 s on 16 vCPUs (AMD EPYC).", "r²SCAN+rVV10 single point with independent-particle optics (62 atoms, 30 k-points, 1 k-point for the optics, 99 empty bands): 37 s on 16 vCPUs (AMD EPYC).", "Together these used 46 vCPU-minutes."]}}